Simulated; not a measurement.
{"material": "amorphous Nb₀.₇La₀.₃O₂.₂ on AlGaAs₂", "family": "amorphous insulators on silicon, germanium and other cubic channels", "design": {"channel": "AlGaAs2", "host": "Nb", "guest": "La", "share": 0.3, "nitrogen": 0}, "what": "one periodic stack of amorphous Nb₀.₇La₀.₃O₂.₂ and AlGaAs₂(001), with two interfaces", "formula": "Al24Ga24La12Nb28As40O100", "method": "A stack is periodic, with two abrupt interfaces on AlGaAs₂(001), and has no native oxide, interlayer, hydrogen or fixed charge. Both of the channel's faces end in Al and Ga. The insulator has just enough extra anions to take the electrons of the faces' cut bonds. The channel is an unstrained, ordered cell of eight atoms, and not a random alloy. The insulator was melted and quenched between the faces by the learned potential PET-MAD, with every mass set to 25 u, under restraints that keep the channel whole, its back bonds free of anions, the anions apart and the film unpolarised. Then r²SCAN relaxed it for up to about eight steps at one k-point, with the channel's inner planes held, and lined up the two sides by the potentials at their atoms. The insulator's edges are medians over 6 cells of the glass alone, which PET-MAD quenched and r²SCAN relaxed. They are from PBE0 with 1/ε∞ of exact exchange, in one snapshot of PET-MAD's zero-point and 300 K vibrations. The channel's edges are HSE06's at r²SCAN's lattice, with the valence edge raised as spin–orbit coupling raises r²SCAN's. The code is our DFT code, but for the channel's lattice and spin–orbit shift and the glass's ε∞, which are VASP's.", "check_against_measurements": {"summary": "This method failed its check, against internal photoemission from one group on 12 channels and photoemission from seven groups on silicon. Between channels, a change in the insulator's conduction edge over the channel's valence edge was 0.68 eV off (root mean square), where 0.5 was allowed and predicting no change gives 0.70. A change of insulator was 0.69 eV off for electrons, against 0.64, and 0.87 for holes, against 0.92. Without silica, both were about twice as far off as predicting no change. Against internal photoemission, the conduction edges of insulators other than silica lay 0.5 eV too low on silicon, on average, and 0.5 eV too high on germanium. Barriers for holes were 0.7 eV too high on average, and Al₂O₃'s and HfO₂'s on silicon 0.9 to 2.3 eV too high. Nine of the alloy channels weren't compared, SiGe among them. The channel's gap, which the barrier for electrons subtracts, is unchecked, as are the density, the permittivity and the bonds.", "properties": {}}, "caveats": ["The potential feels no long-range field, and it sets where the ions near the interface end up, and so the interface's dipole. Melting eight pairs again in r²SCAN moved their mean barriers by up to 0.7 eV, and the standard errors leave that out.", "A stack has a gap if r²SCAN gives it over 0.3 eV at its one k-point. The others are averaged in, and the mean is unsound if they are the majority.", "By our own rule, a cell is partly crystallised if its cations' strongest Bragg peak is over half a perfect crystal's. Glassy ones have 0.15 to 0.4 of it, and some lie between.", "The hybrid's gaps of these glasses can miss those of real films by about 2 eV either way. Silica's is 9.9 eV against a measured 8.9 (Afanas'ev and Stesmans, 2000)."], "this_stack": {"electron_barrier_ev": 0.706, "hole_barrier_ev": 2.96, "r2scan_gap_at_one_k_point_ev": 1.786}, "mean_of_all_stacks": {"electron_barrier_ev": 0.365, "hole_barrier_ev": 3.302, "percent_with_a_gap": 100.0}, "partly_crystallised": false, "strongest_bragg_peak_of_the_cations": 0.24, "mean_atom_of_the_channel_faces": {"bonds_to_insulator_anions": 1.938, "bonds_to_insulator_cations": 0.188, "bonds_along_the_face": 0.0, "share_with_under_four_bonds": 0.062}, "largest_force_left_ev_angstrom": 0.191, "quench_ps": 14.4, "structure_from_learned_potential": {"lattice_angstrom": [[11.347, 0.0, 0.0], [0.0, 11.347, 0.0], [0.0, 0.0, 34.11]], "sites_fractional": [["Al", 0.9572, 0.9599, 0.424], ["Ga", 0.2297, 0.2376, 0.4072], ["Al", 0.9737, 0.4696, 0.416], ["Ga", 0.2696, 0.7667, 0.4227], ["Al", 0.4843, 0.9707, 0.4155], ["Ga", 0.7625, 0.2659, 0.4102], ["Al", 0.5427, 0.548, 0.422], ["Ga", 0.7535, 0.7562, 0.4121], ["As", 0.119, 0.379, 0.3716], ["As", 0.3792, 0.1223, 0.3755], ["As", 0.1183, 0.8721, 0.381], ["As", 0.3796, 0.6279, 0.379], ["As", 0.6209, 0.3877, 0.3761], ["As", 0.8777, 0.115, 0.3768], ["As", 0.6241, 0.8774, 0.3715], ["As", 0.8793, 0.621, 0.3746], ["Al", 0.9965, 0.2437, 0.3325], ["Ga", 0.2435, 0.9956, 0.3349], ["Al", 0.0036, 0.7497, 0.3344], ["Ga", 0.2564, 0.5067, 0.3339], ["Al", 0.5024, 0.2554, 0.3339], ["Ga", 0.7504, 0.0024, 0.3322], ["Al", 0.497, 0.748, 0.3331], ["Ga", 0.75, 0.5015, 0.3326], ["As", 0.1246, 0.125, 0.2911], ["As", 0.3754, 0.375, 0.2911], ["As", 0.1246, 0.625, 0.2911], ["As", 0.3754, 0.875, 0.2911], ["As", 0.6246, 0.125, 0.2911], ["As", 0.8754, 0.375, 0.2911], ["As", 0.6246, 0.625, 0.2911], ["As", 0.8754, 0.875, 0.2911], ["Al", 0.0, 0.0, 0.2495], ["Ga", 0.25, 0.25, 0.2495], ["Al", 0.0, 0.5, 0.2495], ["Ga", 0.25, 0.75, 0.2495], ["Al", 0.5, 0.0, 0.2495], ["Ga", 0.75, 0.25, 0.2495], ["Al", 0.5, 0.5, 0.2495], ["Ga", 0.75, 0.75, 0.2495], ["As", 0.1246, 0.375, 0.2079], ["As", 0.3754, 0.125, 0.2079], ["As", 0.1246, 0.875, 0.2079], ["As", 0.3754, 0.625, 0.2079], ["As", 0.6246, 0.375, 0.2079], ["As", 0.8754, 0.125, 0.2079], ["As", 0.6246, 0.875, 0.2079], ["As", 0.8754, 0.625, 0.2079], ["Al", 0.0, 0.25, 0.1663], ["Ga", 0.25, 0.0, 0.1663], ["Al", 0.0, 0.75, 0.1663], ["Ga", 0.25, 0.5, 0.1663], ["Al", 0.5, 0.25, 0.1663], ["Ga", 0.75, 0.0, 0.1663], ["Al", 0.5, 0.75, 0.1663], ["Ga", 0.75, 0.5, 0.1663], ["As", 0.1246, 0.125, 0.1247], ["As", 0.3754, 0.375, 0.1247], ["As", 0.1246, 0.625, 0.1247], ["As", 0.3754, 0.875, 0.1247], ["As", 0.6246, 0.125, 0.1247], ["As", 0.8754, 0.375, 0.1247], ["As", 0.6246, 0.625, 0.1247], ["As", 0.8754, 0.875, 0.1247], ["Al", 0.0013, 0.997, 0.0821], ["Ga", 0.2517, 0.2498, 0.0833], ["Al", 0.002, 0.4977, 0.0822], ["Ga", 0.2547, 0.7465, 0.0816], ["Al", 0.4998, 0.9968, 0.0817], ["Ga", 0.7527, 0.2502, 0.0834], ["Al", 0.5016, 0.4988, 0.0843], ["Ga", 0.7465, 0.7513, 0.0813], ["As", 0.129, 0.3727, 0.0405], ["As", 0.3757, 0.1246, 0.0401], ["As", 0.1198, 0.8603, 0.0398], ["As", 0.3883, 0.6229, 0.041], ["As", 0.6211, 0.3713, 0.0417], ["As", 0.8827, 0.1353, 0.0423], ["As", 0.6135, 0.8702, 0.0372], ["As", 0.8731, 0.6188, 0.0408], ["Al", 0.0335, 0.226, 0.9977], ["Ga", 0.2259, 0.0104, 0.0044], ["Al", 0.9579, 0.7678, 0.9974], ["Ga", 0.2709, 0.4866, 0.002], ["Al", 0.4771, 0.2752, 0.9996], ["Ga", 0.7564, 0.001, 0.0063], ["Al", 0.5258, 0.7116, 0.9912], ["Ga", 0.7275, 0.5111, 0.0012], ["Nb", 0.565, 0.8209, 0.8746], ["O", 0.3518, 0.1708, 0.8097], ["O", 0.2406, 0.5688, 0.9561], ["O", 0.6466, 0.6583, 0.4372], ["O", 0.3097, 0.4691, 0.5886], ["Nb", 0.1003, 0.6168, 0.4961], ["O", 0.9421, 0.4689, 0.8916], ["O", 0.6758, 0.5041, 0.7094], ["La", 0.1387, 0.3627, 0.5969], ["O", 0.879, 0.898, 0.994], ["La", 0.5224, 0.2298, 0.7663], ["O", 0.4555, 0.2164, 0.8807], ["Nb", 0.3355, 0.6371, 0.9178], ["O", 0.5728, 0.1045, 0.8202], ["O", 0.3931, 0.7279, 0.7412], ["O", 0.2458, 0.2333, 0.9197], ["O", 0.0666, 0.1937, 0.7576], ["O", 0.1011, 0.1818, 0.8381], ["O", 0.7479, 0.2519, 0.5414], ["O", 0.7984, 0.4703, 0.5097], ["Nb", 0.665, 0.2165, 0.6644], ["O", 0.2728, 0.1692, 0.737], ["La", 0.8647, 0.0996, 0.7484], ["Nb", 0.338, 0.0279, 0.7013], ["O", 0.9685, 0.4097, 0.724], ["O", 0.3029, 0.04, 0.5935], ["O", 0.949, 0.7324, 0.9478], ["O", 0.4744, 0.0358, 0.5441], ["O", 0.6305, 0.3754, 0.6339], ["O", 0.8786, 0.0327, 0.5665], ["O", 0.6454, 0.6282, 0.9753], ["O", 0.8067, 0.4679, 0.786], ["O", 0.5782, 0.3821, 0.8113], ["O", 0.4454, 0.5006, 0.6546], ["O", 0.9006, 0.7674, 0.7861], ["Nb", 0.1423, 0.0386, 0.5866], ["O", 0.9612, 0.9913, 0.8128], ["O", 0.6987, 0.7522, 0.7293], ["Nb", 0.857, 0.7624, 0.733], ["O", 0.0936, 0.9662, 0.5402], ["O", 0.7911, 0.3176, 0.6835], ["O", 0.2717, 0.709, 0.6118], ["O", 0.4715, 0.693, 0.8785], ["O", 0.9207, 0.6221, 0.7092], ["O", 0.2458, 0.901, 0.7144], ["O", 0.4623, 0.0242, 0.7383], ["La", 0.8061, 0.6302, 0.9134], ["O", 0.7319, 0.0517, 0.955], ["O", 0.418, 0.979, 0.6565], ["O", 0.7972, 0.1813, 0.6202], ["O", 0.5382, 0.0193, 0.4611], ["Nb", 0.1928, 0.1382, 0.7926], ["O", 0.6625, 0.8103, 0.8289], ["O", 0.5551, 0.8748, 0.5956], ["O", 0.1017, 0.9124, 0.6242], ["O", 0.1692, 0.7464, 0.7815], ["O", 0.8988, 0.1838, 0.9005], ["Nb", 0.0612, 0.5273, 0.6942], ["O", 0.0511, 0.5242, 0.4554], ["O", 0.7181, 0.2318, 0.4615], ["O", 0.9554, 0.2239, 0.5101], ["O", 0.4938, 0.5074, 0.4673], ["Nb", 0.8003, 0.4058, 0.732], ["O", 0.0603, 0.9983, 0.8964], ["O", 0.99, 0.1346, 0.6898], ["O", 0.1159, 0.1109, 0.977], ["O", 0.7415, 0.5869, 0.6226], ["O", 0.9868, 0.3119, 0.9592], ["Nb", 0.2362, 0.7329, 0.7343], ["La", 0.886, 0.0008, 0.6458], ["La", 0.8809, 0.9272, 0.9257], ["O", 0.8501, 0.8594, 0.4417], ["La", 0.1263, 0.84, 0.843], ["O", 0.4258, 0.7308, 0.9527], ["O", 0.3773, 0.8804, 0.4365], ["O", 0.2177, 0.7087, 0.4715], ["Nb", 0.6677, 0.7465, 0.6064], ["O", 0.2303, 0.7197, 0.8882], ["O", 0.9427, 0.3598, 0.581], ["Nb", 0.1971, 0.0686, 0.9188], ["O", 0.2725, 0.024, 0.4918], ["O", 0.3874, 0.4688, 0.9024], ["O", 0.5397, 0.2376, 0.6974], ["O", 0.7323, 0.2692, 0.7534], ["O", 0.0427, 0.1553, 0.607], ["O", 0.1918, 0.5609, 0.7247], ["O", 0.2769, 0.9726, 0.9526], ["O", 0.9711, 0.7052, 0.5103], ["O", 0.8611, 0.2199, 0.8167], ["Nb", 0.3958, 0.5857, 0.6101], ["La", 0.9002, 0.8945, 0.5181], ["O", 0.5221, 0.9808, 0.8902], ["O", 0.1692, 0.2134, 0.4555], ["Nb", 0.7172, 0.4278, 0.8321], ["La", 0.8876, 0.5614, 0.5678], ["Nb", 0.4361, 0.0525, 0.8437], ["O", 0.1945, 0.9832, 0.7951], ["O", 0.9085, 0.8992, 0.7097], ["Nb", 0.9414, 0.1285, 0.8488], ["O", 0.0112, 0.0126, 0.4693], ["O", 0.751, 0.9512, 0.7765], ["La", 0.6554, 0.1472, 0.9027], ["La", 0.5834, 0.6259, 0.5075], ["O", 0.5522, 0.6821, 0.6433], ["O", 0.1073, 0.5236, 0.5405], ["Nb", 0.6197, 0.5188, 0.6571], ["O", 0.1157, 0.7251, 0.6847], ["O", 0.2814, 0.027, 0.8739], ["O", 0.5257, 0.247, 0.9511], ["O", 0.7388, 0.7235, 0.5551], ["Nb", 0.4744, 0.0155, 0.602], ["O", 0.916, 0.8, 0.8634], ["O", 0.7366, 0.0836, 0.6882], ["O", 0.471, 0.8069, 0.5094], ["O", 0.7842, 0.4462, 0.953], ["O", 0.9971, 0.7238, 0.5941], ["Nb", 0.1334, 0.1114, 0.4969], ["Nb", 0.117, 0.7392, 0.629], ["O", 0.366, 0.3669, 0.9791], ["Nb", 0.8715, 0.2028, 0.5733], ["O", 0.7378, 0.3343, 0.8805], ["Nb", 0.3919, 0.3128, 0.9198], ["Nb", 0.1259, 0.2135, 0.7019], ["O", 0.7732, 0.8341, 0.6323], ["Nb", 0.4324, 0.9564, 0.4976], ["O", 0.7035, 0.569, 0.8557], ["O", 0.5117, 0.6077, 0.5731], ["O", 0.4402, 0.8976, 0.8251], ["O", 0.1306, 0.3596, 0.6751], ["Nb", 0.8237, 0.8805, 0.8236], ["O", 0.7974, 0.0099, 0.8629], ["La", 0.5567, 0.8558, 0.7652], ["O", 0.0762, 0.5507, 0.6386], ["O", 0.5694, 0.1319, 0.6199], ["O", 0.6885, 0.8054, 0.9094], ["O", 0.2251, 0.1247, 0.6685], ["O", 0.1699, 0.183, 0.5452], ["Nb", 0.8233, 0.3136, 0.4935], ["O", 0.8801, 0.3637, 0.4353], ["Nb", 0.8814, 0.3521, 0.9197]]}, "structure_after_r2scan": {"lattice_angstrom": [[11.347, 0.0, 0.0], [0.0, 11.347, 0.0], [0.0, 0.0, 34.11]], "sites_fractional": [["Al", 0.9552, 0.9592, 0.4243], ["Ga", 0.2335, 0.2357, 0.4053], ["Al", 0.9751, 0.4665, 0.4159], ["Ga", 0.272, 0.7678, 0.4223], ["Al", 0.4882, 0.9701, 0.4139], ["Ga", 0.7583, 0.268, 0.4096], ["Al", 0.5423, 0.5455, 0.42], ["Ga", 0.7559, 0.7542, 0.4122], ["As", 0.1195, 0.3764, 0.3711], ["As", 0.3827, 0.1212, 0.3744], ["As", 0.1192, 0.8737, 0.3816], ["As", 0.3786, 0.6281, 0.3785], ["As", 0.6206, 0.388, 0.3744], ["As", 0.8762, 0.1164, 0.3778], ["As", 0.6279, 0.875, 0.3711], ["As", 0.8829, 0.6209, 0.3749], ["Al", 0.9955, 0.2423, 0.3325], ["Ga", 0.2437, 0.9957, 0.3346], ["Al", 0.0049, 0.7506, 0.3344], ["Ga", 0.2561, 0.5062, 0.3335], ["Al", 0.5029, 0.255, 0.3329], ["Ga", 0.7515, 0.003, 0.3321], ["Al", 0.4975, 0.748, 0.3329], ["Ga", 0.7523, 0.503, 0.3324], ["As", 0.1246, 0.125, 0.2911], ["As", 0.3754, 0.375, 0.2911], ["As", 0.1246, 0.625, 0.2911], ["As", 0.3754, 0.875, 0.2911], ["As", 0.6246, 0.125, 0.2911], ["As", 0.8754, 0.375, 0.2911], ["As", 0.6246, 0.625, 0.2911], ["As", 0.8754, 0.875, 0.2911], ["Al", 0.0, 0.0, 0.2495], ["Ga", 0.25, 0.25, 0.2495], ["Al", 0.0, 0.5, 0.2495], ["Ga", 0.25, 0.75, 0.2495], ["Al", 0.5, 0.0, 0.2495], ["Ga", 0.75, 0.25, 0.2495], ["Al", 0.5, 0.5, 0.2495], ["Ga", 0.75, 0.75, 0.2495], ["As", 0.1246, 0.375, 0.2079], ["As", 0.3754, 0.125, 0.2079], ["As", 0.1246, 0.875, 0.2079], ["As", 0.3754, 0.625, 0.2079], ["As", 0.6246, 0.375, 0.2079], ["As", 0.8754, 0.125, 0.2079], ["As", 0.6246, 0.875, 0.2079], ["As", 0.8754, 0.625, 0.2079], ["Al", 0.0, 0.25, 0.1663], ["Ga", 0.25, 0.0, 0.1663], ["Al", 0.0, 0.75, 0.1663], ["Ga", 0.25, 0.5, 0.1663], ["Al", 0.5, 0.25, 0.1663], ["Ga", 0.75, 0.0, 0.1663], ["Al", 0.5, 0.75, 0.1663], ["Ga", 0.75, 0.5, 0.1663], ["As", 0.1246, 0.125, 0.1247], ["As", 0.3754, 0.375, 0.1247], ["As", 0.1246, 0.625, 0.1247], ["As", 0.3754, 0.875, 0.1247], ["As", 0.6246, 0.125, 0.1247], ["As", 0.8754, 0.375, 0.1247], ["As", 0.6246, 0.625, 0.1247], ["As", 0.8754, 0.875, 0.1247], ["Al", 0.0002, 0.9975, 0.0813], ["Ga", 0.2507, 0.2513, 0.0834], ["Al", 0.001, 0.4995, 0.0824], ["Ga", 0.2505, 0.75, 0.0818], ["Al", 0.4993, 0.9985, 0.0815], ["Ga", 0.7519, 0.2502, 0.084], ["Al", 0.4988, 0.5003, 0.0845], ["Ga", 0.7455, 0.7538, 0.0819], ["As", 0.1285, 0.3763, 0.0408], ["As", 0.3736, 0.126, 0.0399], ["As", 0.1154, 0.8591, 0.0379], ["As", 0.384, 0.6264, 0.0421], ["As", 0.6164, 0.369, 0.0432], ["As", 0.8821, 0.1384, 0.0418], ["As", 0.6163, 0.8735, 0.0371], ["As", 0.8725, 0.6235, 0.0413], ["Al", 0.0335, 0.2309, 0.9981], ["Ga", 0.2242, 0.012, 0.0043], ["Al", 0.9482, 0.7679, 0.9942], ["Ga", 0.2678, 0.4924, 0.0017], ["Al", 0.4715, 0.2786, 0.9999], ["Ga", 0.7601, 0.0033, 0.0046], ["Al", 0.5213, 0.7157, 0.9939], ["Ga", 0.7237, 0.512, 0.0058], ["Nb", 0.5619, 0.8363, 0.8704], ["O", 0.3387, 0.1884, 0.81], ["O", 0.2376, 0.5789, 0.9566], ["O", 0.6481, 0.653, 0.4351], ["O", 0.3042, 0.4711, 0.5937], ["Nb", 0.1043, 0.6108, 0.494], ["O", 0.9287, 0.4822, 0.895], ["O", 0.6768, 0.5192, 0.7065], ["La", 0.1337, 0.367, 0.5944], ["O", 0.8853, 0.9061, 0.9912], ["La", 0.5098, 0.2496, 0.764], ["O", 0.4525, 0.2242, 0.8799], ["Nb", 0.3351, 0.6458, 0.9187], ["O", 0.5611, 0.1132, 0.8143], ["O", 0.3869, 0.7446, 0.7378], ["O", 0.2445, 0.2418, 0.9196], ["O", 0.0597, 0.2258, 0.7546], ["O", 0.0852, 0.2006, 0.8363], ["O", 0.7314, 0.265, 0.5411], ["O", 0.7816, 0.485, 0.5101], ["Nb", 0.6646, 0.2279, 0.6617], ["O", 0.266, 0.1901, 0.736], ["La", 0.852, 0.1224, 0.7403], ["Nb", 0.3347, 0.0497, 0.6986], ["O", 0.9533, 0.4436, 0.7206], ["O", 0.3043, 0.0574, 0.592], ["O", 0.9213, 0.7296, 0.9452], ["O", 0.478, 0.0329, 0.5425], ["O", 0.6461, 0.3911, 0.6324], ["O", 0.8772, 0.0443, 0.5634], ["O", 0.6377, 0.6265, 0.9786], ["O", 0.7962, 0.4828, 0.7848], ["O", 0.5743, 0.3869, 0.8147], ["O", 0.4547, 0.5153, 0.6537], ["O", 0.8864, 0.7841, 0.7804], ["Nb", 0.1444, 0.0471, 0.5842], ["O", 0.9344, 0.0364, 0.8038], ["O", 0.685, 0.7755, 0.7205], ["Nb", 0.8425, 0.7955, 0.7274], ["O", 0.0984, 0.9628, 0.5394], ["O", 0.7899, 0.3102, 0.6883], ["O", 0.2728, 0.7182, 0.6071], ["O", 0.4722, 0.7077, 0.8782], ["O", 0.9174, 0.6598, 0.7039], ["O", 0.2418, 0.9235, 0.7117], ["O", 0.4561, 0.0463, 0.7368], ["La", 0.7667, 0.6234, 0.9172], ["O", 0.7307, 0.054, 0.9539], ["O", 0.4193, 0.9991, 0.6551], ["O", 0.7951, 0.1944, 0.6173], ["O", 0.5455, 0.0183, 0.4591], ["Nb", 0.181, 0.1616, 0.7908], ["O", 0.6624, 0.8345, 0.8248], ["O", 0.579, 0.904, 0.5991], ["O", 0.1014, 0.9231, 0.6216], ["O", 0.1704, 0.7713, 0.7793], ["O", 0.8919, 0.1956, 0.9002], ["Nb", 0.0495, 0.5567, 0.6911], ["O", 0.063, 0.5098, 0.4547], ["O", 0.7028, 0.2402, 0.4601], ["O", 0.9345, 0.2452, 0.5098], ["O", 0.497, 0.5014, 0.4654], ["Nb", 0.7902, 0.4231, 0.7332], ["O", 0.059, 0.0068, 0.8983], ["O", 0.9928, 0.1545, 0.686], ["O", 0.1182, 0.1171, 0.9778], ["O", 0.7487, 0.6035, 0.6195], ["O", 0.9896, 0.3191, 0.9598], ["Nb", 0.2306, 0.754, 0.7312], ["La", 0.8919, 0.0188, 0.6414], ["La", 0.8755, 0.9281, 0.9211], ["O", 0.8501, 0.8583, 0.4421], ["La", 0.1408, 0.858, 0.8431], ["O", 0.4268, 0.7348, 0.9539], ["O", 0.3861, 0.8762, 0.4358], ["O", 0.2185, 0.7088, 0.4708], ["Nb", 0.6827, 0.768, 0.6054], ["O", 0.2321, 0.7304, 0.8888], ["O", 0.9367, 0.3689, 0.5801], ["Nb", 0.1951, 0.0756, 0.9197], ["O", 0.28, 0.0039, 0.4915], ["O", 0.3875, 0.4787, 0.9038], ["O", 0.5389, 0.2507, 0.6947], ["O", 0.7195, 0.2842, 0.7561], ["O", 0.0427, 0.1629, 0.6039], ["O", 0.1762, 0.5823, 0.724], ["O", 0.2766, 0.9771, 0.9523], ["O", 0.9686, 0.6928, 0.5047], ["O", 0.8411, 0.2721, 0.8241], ["Nb", 0.3972, 0.5928, 0.6076], ["La", 0.9051, 0.8859, 0.5203], ["O", 0.5195, 0.9943, 0.8876], ["O", 0.1779, 0.1969, 0.453], ["Nb", 0.7165, 0.4271, 0.8333], ["La", 0.8933, 0.5711, 0.5665], ["Nb", 0.4298, 0.0691, 0.8422], ["O", 0.177, 0.0073, 0.7927], ["O", 0.9099, 0.9289, 0.7063], ["Nb", 0.9234, 0.1572, 0.8466], ["O", 0.011, 0.0113, 0.4696], ["O", 0.7465, 0.9606, 0.7667], ["La", 0.6517, 0.1571, 0.9039], ["La", 0.5943, 0.6132, 0.5052], ["O", 0.5548, 0.695, 0.6351], ["O", 0.1086, 0.5252, 0.5408], ["Nb", 0.6251, 0.5349, 0.6534], ["O", 0.122, 0.7412, 0.6788], ["O", 0.2745, 0.0347, 0.8729], ["O", 0.5187, 0.2486, 0.9515], ["O", 0.7477, 0.7454, 0.554], ["Nb", 0.477, 0.0341, 0.6002], ["O", 0.931, 0.8379, 0.8537], ["O", 0.7256, 0.0862, 0.6821], ["O", 0.4933, 0.8041, 0.5083], ["O", 0.7784, 0.4437, 0.9587], ["O", 0.005, 0.7461, 0.5831], ["Nb", 0.1456, 0.094, 0.4941], ["Nb", 0.1169, 0.748, 0.6224], ["O", 0.3639, 0.3734, 0.9794], ["Nb", 0.8633, 0.2144, 0.5685], ["O", 0.7237, 0.3516, 0.8868], ["Nb", 0.3895, 0.3209, 0.9198], ["Nb", 0.1228, 0.239, 0.6999], ["O", 0.7947, 0.8379, 0.6342], ["Nb", 0.4456, 0.9496, 0.4957], ["O", 0.7037, 0.5732, 0.8541], ["O", 0.5018, 0.594, 0.5678], ["O", 0.4316, 0.9114, 0.8243], ["O", 0.1216, 0.3854, 0.6731], ["Nb", 0.8236, 0.9053, 0.8166], ["O", 0.7913, 0.0304, 0.8597], ["La", 0.5505, 0.8756, 0.7614], ["O", 0.0577, 0.5752, 0.6335], ["O", 0.5586, 0.1609, 0.6152], ["O", 0.6874, 0.8169, 0.905], ["O", 0.2278, 0.153, 0.6667], ["O", 0.165, 0.1817, 0.5401], ["Nb", 0.8028, 0.327, 0.4921], ["O", 0.8693, 0.3723, 0.4351], ["Nb", 0.8771, 0.3613, 0.9227]]}, "definitions": "The barrier for holes is the channel's valence edge less the insulator's, and that for electrons is the insulator's conduction edge less the channel's. By our own rule, the glass's valence edge passes over one filled level for every 20 anions, which in oxides usually puts it 0.2 to 0.7 eV under the highest, and with nitrogen can put it further. Its conduction edge passes over up to as many empty levels that are spread over fewer than ten atoms.", "run_times": ["r²SCAN and HSE06 on the channel's crystal in our DFT code (8 atoms): 41 s on 16 vCPUs (AMD EPYC).", "melt, quench and vibrations of the glass with PET-MAD, 6 runs (96 atoms): 1,632 to 2,655 s each on 4 vCPUs (AMD EPYC).", "r²SCAN relaxation of the glass in our DFT code, 6 runs (96 atoms): 173 to 681 s each on 16 vCPUs (AMD EPYC, Intel Xeon).", "levels of the glass in our DFT code, once with HSE06 and twice with dielectric-dependent PBE0, 6 runs (96 atoms): 316 to 1,322 s each on 16 vCPUs (AMD EPYC, Intel Xeon).", "melt and quench of the insulator on the channel with PET-MAD, 10 runs (228 atoms): 443 to 1,061 s each on 16 vCPUs (AMD EPYC, Intel Xeon).", "r²SCAN relaxation of the stack in our DFT code, 10 runs (228 atoms): 332 to 730 s each on 16 vCPUs (Intel Xeon)."]}